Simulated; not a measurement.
{"material": "amorphous Hf₃₅Al₂₃Si₂₂Zr₂₀ oxide", "family": "amorphous high-κ oxides", "design": {"base": "Hf", "second": "Si", "second_percent": 22, "third": "Al", "third_percent": 23, "fourth": "Zr", "fourth_percent": 20, "nitrogen": 0}, "nominal_atomic_percent": {"Al": 7.97, "Hf": 12.13, "O": 65.34, "Si": 7.63, "Zr": 6.93}, "method": "One cell of this glass, which learned potentials quenched from the melt and DFT then relaxed. One cell's values scatter about the glass's. Springs kept the hot anions from pairing. So fast a quench leaves more disorder than a real glass has, and the composition may really crystallise or unmix. VASP then calculated the cells in r²SCAN+rVV10 at one k-point, without spin. A cell counts as relaxed if no force is over 0.15 eV/Å. A learned potential proposes how the ions follow a strain or a field, and directions in which it slides are pinned. That can leave one cell's modulus a fifth too high. The moduli are Voigt's averages, an upper bound. Neighbours are counted within 1.32 times the cation's usual distance to its three nearest anions, and their means are over the cations. The mean bond length averages each kind of bond's median. The formation energy is from the elements' crystals and molecules, whose runs had their own cutoff and k-meshes, with no correction. The electrons' responses are plain r²SCAN's. The spectrum is of independent electrons on a finer mesh, with the empty bands raised by HSE06's shift. Tauc's line is fitted where α is 30,000 to 200,000 per cm, and no gap is given where it ends well below the cells' lowest transitions. The index is at 633 nm, from ε∞ in a finite field, with that spectrum's dispersion.", "check_against_measurements": {"summary": "Against measurements on dense films and bulk glasses of oxides and oxynitrides, this method's mean error, and its root-mean-square error in a change, were: density 1% low and 5% (45 cases); Young's modulus 18% low and 21% (29 cases); index 1% high and 3% (34 cases); dielectric constant κ 3% low and 37% (76 cases); Tauc gap 13% low and 23% (31 cases, and 1 with no value). Over amorphous materials of all sorts, they were 1% high and 2% for 50 bond lengths, and 1% high and 13% for 53 coordination numbers. No formation energy or thermal conductivity was compared.", "properties": {"density": {"bar": "met", "least_change_taken_as_resolved": "12%"}, "Young's modulus": {"bar": "missed, with an error in a change of 21% (23% among films), against a bar of 11% and 64% for predicting no change", "least_change_taken_as_resolved": "26%"}, "refractive index": {"bar": "missed, with an error in a change of 4.1% among films, against a bar of 3.5% and 19% for predicting no change", "least_change_taken_as_resolved": "7%"}, "dielectric constant κ": {"bar": "missed, with an error in a change of 37% (45% among films), against a bar of 15% and 90% for predicting no change", "least_change_taken_as_resolved": "57%"}, "Tauc gap": {"bar": "missed, with an error in a change of 23%, against a bar of 9% and 39% for predicting no change", "least_change_taken_as_resolved": "26%"}, "mean bond length": {"bar": "missed, with an error in a change of 2.7% among films, against a bar of 2% and 22% for predicting no change", "least_change_taken_as_resolved": "4%"}, "mean coordination number": {"bar": "missed, with an error in a change of 13% (15% among films), against a bar of 10% and 69% for predicting no change", "least_change_taken_as_resolved": "17%"}}}, "atoms_in_the_cell": {"Al": 8, "Hf": 13, "O": 66, "Si": 7, "Zr": 7}, "density_g_per_cm3": 5.986, "youngs_modulus_gpa": 134.364, "mean_coordination": 5.486, "mean_bond_length_angstrom": 1.982, "formation_energy_ev_per_atom": -3.413, "bulk_modulus_gpa": 124.185, "shear_modulus_gpa": 50.908, "failures": [], "structure_from_the_learned_potential": {"cubic_cell_side_angstrom": 10.739, "positions_angstrom": {"Al": [[10.738, 9.441, 7.9], [3.429, 0.964, 1.059], [3.616, 2.882, 6.827], [5.185, 2.239, 9.373], [8.054, 4.614, 1.994], [6.33, 8.147, 6.587], [8.351, 2.056, 1.001], [5.859, 3.894, 4.99]], "Hf": [[10.557, 0.265, 1.26], [9.197, 2.34, 4.316], [3.297, 8.99, 2.974], [1.916, 9.102, 10.734], [0.43, 3.181, 7.254], [6.251, 9.886, 1.647], [9.661, 7.805, 1.798], [4.804, 8.741, 8.942], [2.983, 3.772, 3.954], [5.119, 3.765, 1.597], [3.16, 6.0, 6.265], [10.438, 5.072, 10.671], [6.696, 7.015, 3.208]], "O": [[9.178, 10.358, 7.782], [3.759, 1.89, 8.362], [5.092, 3.23, 3.504], [0.961, 9.466, 6.441], [9.353, 1.518, 2.411], [1.904, 10.432, 1.553], [5.755, 9.747, 10.347], [4.593, 10.275, 5.053], [9.554, 5.763, 5.498], [7.653, 8.426, 2.067], [0.84, 1.924, 0.756], [4.337, 4.942, 5.059], [4.347, 5.512, 7.875], [9.664, 0.528, 5.24], [3.498, 7.857, 10.127], [3.506, 5.069, 2.216], [1.194, 6.733, 9.989], [6.349, 5.432, 2.022], [4.605, 7.969, 6.954], [8.332, 8.885, 10.195], [8.585, 6.261, 2.686], [4.334, 10.517, 2.001], [0.003, 7.509, 3.636], [9.116, 8.892, 5.642], [7.137, 0.001, 6.012], [6.719, 9.035, 8.097], [3.496, 10.115, 7.913], [0.052, 5.064, 8.489], [3.206, 7.726, 4.803], [6.588, 1.4, 8.695], [2.011, 9.931, 4.223], [9.314, 0.926, 10.513], [6.898, 5.547, 4.919], [3.017, 2.478, 2.005], [1.401, 1.522, 7.89], [7.685, 7.115, 6.882], [7.181, 0.672, 0.749], [5.142, 8.152, 2.543], [9.144, 4.026, 3.288], [9.303, 2.54, 7.724], [2.978, 2.357, 5.28], [6.014, 3.834, 9.109], [6.701, 0.049, 3.412], [1.787, 7.022, 7.373], [7.845, 4.805, 7.375], [6.134, 6.704, 9.339], [5.38, 3.092, 6.541], [2.328, 4.134, 7.109], [1.67, 4.271, 0.31], [4.726, 2.137, 0.305], [3.025, 0.26, 10.2], [2.383, 7.815, 1.677], [9.145, 3.771, 0.619], [1.78, 5.314, 4.759], [9.001, 6.444, 10.574], [10.673, 3.181, 5.356], [0.185, 6.01, 1.645], [6.474, 8.513, 4.87], [7.514, 2.9, 5.27], [1.07, 3.706, 2.884], [7.061, 3.134, 1.612], [4.434, 5.118, 10.572], [10.203, 7.737, 8.277], [1.211, 10.028, 9.023], [9.948, 9.72, 2.723], [10.726, 9.005, 0.453]], "Si": [[8.078, 5.744, 6.082], [1.579, 3.112, 1.476], [8.719, 10.342, 6.193], [2.535, 0.586, 8.643], [5.258, 5.308, 9.153], [6.177, 10.177, 4.768], [0.676, 6.608, 8.429]], "Zr": [[0.03, 9.296, 4.52], [3.014, 9.322, 5.994], [10.678, 5.39, 3.829], [2.803, 6.07, 0.657], [8.096, 7.382, 9.03], [7.702, 10.652, 9.595], [7.377, 2.891, 7.404]]}}, "structure_relaxed_by_dft": {"cubic_cell_side_angstrom": 10.709, "positions_angstrom": {"Al": [[10.692, 9.426, 7.886], [3.406, 0.951, 1.068], [3.604, 2.871, 6.818], [5.169, 2.222, 9.354], [8.027, 4.607, 1.975], [6.314, 8.129, 6.56], [8.342, 2.051, 0.993], [5.846, 3.873, 4.974]], "Hf": [[10.536, 0.263, 1.235], [9.173, 2.339, 4.298], [3.297, 8.989, 2.987], [1.922, 9.065, 0.0], [0.443, 3.175, 7.219], [6.234, 9.854, 1.632], [9.63, 7.794, 1.783], [4.798, 8.693, 8.92], [2.966, 3.741, 3.946], [5.104, 3.745, 1.589], [3.155, 5.991, 6.228], [10.42, 5.059, 10.628], [6.677, 6.996, 3.194]], "O": [[9.136, 10.335, 7.767], [3.741, 1.879, 8.351], [5.073, 3.206, 3.496], [0.936, 9.449, 6.427], [9.361, 1.523, 2.399], [1.908, 10.409, 1.566], [5.736, 9.727, 10.311], [4.554, 10.224, 4.992], [9.544, 5.741, 5.5], [7.636, 8.409, 2.078], [0.87, 1.909, 0.715], [4.328, 4.916, 5.045], [4.337, 5.495, 7.85], [9.618, 0.532, 5.224], [3.501, 7.818, 10.118], [3.498, 5.051, 2.231], [1.192, 6.739, 9.968], [6.327, 5.415, 2.005], [4.592, 7.946, 6.929], [8.298, 8.853, 10.189], [8.565, 6.242, 2.666], [4.334, 10.497, 2.009], [10.699, 7.492, 3.622], [9.069, 8.864, 5.627], [7.086, 0.004, 6.004], [6.706, 9.004, 8.077], [3.488, 10.079, 7.892], [0.067, 5.061, 8.457], [3.185, 7.702, 4.79], [6.558, 1.384, 8.659], [1.988, 9.912, 4.225], [9.298, 0.929, 10.468], [6.883, 5.528, 4.907], [3.012, 2.473, 2.012], [1.393, 1.514, 7.86], [7.662, 7.098, 6.861], [7.178, 0.668, 0.745], [5.126, 8.122, 2.522], [9.112, 4.023, 3.273], [9.28, 2.529, 7.687], [2.963, 2.326, 5.282], [6.004, 3.816, 9.101], [6.698, 0.057, 3.392], [1.806, 7.035, 7.356], [7.829, 4.802, 7.386], [6.109, 6.684, 9.322], [5.364, 3.084, 6.534], [2.32, 4.123, 7.093], [1.673, 4.265, 0.299], [4.703, 2.112, 0.31], [3.023, 0.233, 10.178], [2.37, 7.813, 1.689], [9.129, 3.755, 0.608], [1.779, 5.303, 4.746], [8.971, 6.419, 10.549], [10.665, 3.172, 5.316], [0.206, 6.004, 1.625], [6.455, 8.491, 4.843], [7.491, 2.901, 5.255], [1.058, 3.693, 2.866], [7.044, 3.117, 1.604], [4.412, 5.09, 10.554], [10.17, 7.723, 8.257], [1.201, 10.003, 9.005], [9.908, 9.699, 2.701], [10.698, 8.985, 0.44]], "Si": [[8.064, 5.723, 6.075], [1.58, 3.105, 1.46], [8.671, 10.318, 6.178], [2.522, 0.577, 8.624], [5.233, 5.286, 9.137], [6.147, 10.154, 4.739], [0.687, 6.61, 8.404]], "Zr": [[0.011, 9.279, 4.502], [2.977, 9.294, 5.993], [10.648, 5.377, 3.807], [2.791, 6.067, 0.687], [8.07, 7.351, 9.004], [7.682, 10.621, 9.564], [7.35, 2.88, 7.389]]}}, "run_times": ["melt and quench on the learned potential PET-MAD-S 1.6 (with VASP's single points, to correct its pressure), 6 runs (98 to 101 atoms): 3,477 to 7,669 s each on 4 vCPUs (AMD EPYC, Intel Xeon).", "r²SCAN+rVV10 relaxation in VASP, 6 runs (98 to 101 atoms): 256 to 394 s each on 16 vCPUs (AMD EPYC, Intel Xeon).", "r²SCAN response to a field in VASP, 4 runs (98 to 101 atoms): 1,532 to 3,021 s each on 16 vCPUs (AMD EPYC, Intel Xeon).", "r²SCAN+rVV10 force constants in VASP, 4 runs (98 to 101 atoms): 469 to 709 s each on 16 vCPUs (AMD EPYC, Intel Xeon).", "r²SCAN+rVV10 elastic constants in VASP, 5 runs (101 atoms): 713 to 1,086 s each on 16 vCPUs (AMD EPYC, Intel Xeon).", "HSE06 levels in VASP, 4 runs (98 to 101 atoms): 224 to 247 s each on 16 vCPUs (AMD EPYC, Intel Xeon).", "r²SCAN optical spectrum in VASP, 4 runs (98 to 101 atoms): 570 to 1,079 s each on 16 vCPUs (AMD EPYC).", "r²SCAN response to a field in VASP (again, by damped steps, as the Born charges had missed their sum rule) (98 atoms): 2,426 s on 16 vCPUs (AMD EPYC).", "r²SCAN+rVV10 elastic constants in VASP, with no result: 1,171 s on 16 vCPUs (AMD EPYC)."]}